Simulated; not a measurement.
{"formula": "BiCoRuO6", "space_group": "P312", "property": "orbital make-up of the electronic states", "method": {"name": "r²SCAN+U (U = 2.3 eV on Co), with Löwdin's projections of the states", "program": "our DFT code", "known_error": "In our tests on eleven compounds of Cr to Ni, VASP's U, which acts on other orbitals than our DFT code's, gave the d states 1 to 9 points more of the valence edge, in one made the lowest empty state another band's, and moved the d states' centre up by up to 0.4 eV and the anion's p down by up to 0.6 in the five where those were compared, while another choice of orbitals often changes a share by 10 to 60% of itself."}, "notes": ["Our DFT code projects the states on free atoms' orbitals, made orthogonal by Löwdin's method, and our own script averages over energy, so counts and shares are approximate.", "A shell's centre is the mean energy of the middle 80% of its filled states, over all its element's atoms, and its marks are the means around their 10% and 90% points. Its count includes its share of the bonds, so a formally empty shell has one too.", "What a shell has below the lowest energy that is counted, as in the 2s bands of N, O and F, is left out, so its count can be short.", "Energies are from the Fermi level, and states are counted down to −12 eV, or −17 for Bi 6s. A shell may have gaps between its marks, so its centre is a mean and needn't be a level. Weight in a distant band can pull a mark far out, and the centre too.", "The U lowers the filled states of the shell that it acts on and raises the empty ones, so these figures depend on its size.", "Densities of states are of both spins, and are converged to about 5%, except beside narrow peaks and in dips. Those at the Fermi level are averaged over about 0.1 eV, so beside a steep edge they take in its tail.", "The rest of the states lies in shells that aren't named, such as most elements' outer s, or in no orbital, as between the atoms. Most metals' empty p shells aren't projected on, so their neighbours' counts and shares take in part of that weight.", "These states are calculated without spin–orbit coupling, which would split Bi 6p.", "The remaining notes are on the crystal's structure and ground state.", "The magnetic orders were compared without spin–orbit coupling, which is strong on Ru, and can change which is lowest.", "r²SCAN+U can choose the wrong magnetic order, or give one to a crystal that really has none."], "caution": "The crystal's structure or ground state is in some doubt; see the notes after the results.", "structure": {"cell": {"a": 5.029, "c": 4.772}, "sites": [["Bi", "1a", 0, 0, 0], ["Co", "1d", "1/3", "2/3", 0.5], ["Ru", "1f", "2/3", "1/3", 0.5], ["O", "6l", 0.0054, 0.3737, 0.2796]], "relaxed_in": "r²SCAN+U (U = 2.3 eV on Co)", "starting_structure": "a calculated one from the Alexandria database"}, "values": {"filled_shells": {"Bi 6s": {"electrons_per_atom": 1.6, "centre_eV": -8.75, "lower_mark_eV": -10.4, "upper_mark_eV": -1.3}, "Bi 6p": {"electrons_per_atom": 1.1, "centre_eV": -4.81, "lower_mark_eV": -6.8, "upper_mark_eV": -1.8}, "Co 3d": {"electrons_per_atom": 7.1, "centre_eV": -2.64, "lower_mark_eV": -5.4, "upper_mark_eV": -0.8}, "Ru 4d": {"electrons_per_atom": 5.5, "centre_eV": -4.43, "lower_mark_eV": -6.7, "upper_mark_eV": -0.6}, "O 2p": {"electrons_per_atom": 4.9, "centre_eV": -3.61, "lower_mark_eV": -6.4, "upper_mark_eV": -1.0}}, "states_at_the_fermi_level_per_eV_per_atom": 0.22, "mean_states_per_eV_per_atom_in_ranges_from_the_fermi_level": {"−1.5 to 0 eV": 0.6, "−0.3 to 0 eV": 0.41, "0 to 0.3 eV": 0.14, "0 to 1.5 eV": 0.27}, "shares_at_the_fermi_level_percent": {"O 2p": 57, "Ru 4d": 29, "Co 3d": 7, "Bi 6s": 3, "Bi 6p": 2, "the rest": 2}, "states_at_the_fermi_level_per_eV_per_atom_of_its_element": {"Bi 6s": 0.058, "Bi 6p": 0.03, "Co 3d": 0.15, "Ru 4d": 0.58, "O 2p": 0.19}}, "ground_state": {"method": "r²SCAN+U", "program": "our DFT code", "energy_above_hull_meV_per_atom": 9, "magnetic_order": "ferromagnetic"}, "notes_on_the_results": {"notes": ["Within 1.5 eV of the Fermi level the density of states, per eV and atom and averaged over about 0.1 eV, is highest (0.92) at −1.15 eV. It stays above half of that from −1.33 to −0.43 eV. Within 1.5 eV of the Fermi level it is lowest (0.11) at +0.45 eV.", "The remaining notes are on the crystal's structure and ground state.", "The crystal comes out as a metal with its U, which suits insulators: a U favours moments, and an order of charges or orbitals that would open a gap can be missed."]}, "run_times": {"this_property": ["Our DFT code, r²SCAN+U single point with density of states (9 atoms, 8×8×8 k-mesh, 3,150-point k-mesh for the density of states, spin-polarised): 44 s on 16 vCPUs (AMD EPYC)."]}}